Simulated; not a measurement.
{"formula": "FeIr3", "space_group": "Pm-3m", "property": "Raman spectrum", "method": {"name": "harmonic modes at Γ, from force constants by displacements in r²SCAN", "program": "The DFT code, with our own scripts for the modes and their symmetries", "known_error": "In our tests on 8 metals, half of 23 measured Raman lines were met within 2.1%, but three were 13 to 15% off."}, "notes": ["The magnetic order has less symmetry than the atoms, and the modes are averaged over its domains, so any splitting that it causes is left out.", "Scattering by magnons is left out.", "The k-points can move a metal's low modes far: in our tests a denser mesh raised one by half in one metal, and made a large imaginary one real in another.", "The values leave out spin–orbit coupling.", "The remaining notes are on the crystal's structure and ground state.", "A real form can lie above another if it is made at high pressure or temperature. DFT can also misrank two forms, as r²SCAN puts rutile above anatase, and hcp Co above bcc.", "r²SCAN puts the magnetic metals Cr, Fe and Co too low in energy beside many of their compounds, so one that has been made can seem unstable, most of all where that element is among its competing phases.", "r²SCAN can give a metal moments that are too large, or that the real one lacks, and can choose the wrong order."], "caution": "The crystal's structure or ground state is in some doubt; see the notes after the results.", "structure": {"cell": {"a": 3.806}, "sites": [["Fe", "1a", 0, 0, 0], ["Ir", "3c", 0, 0.5, 0.5]], "relaxed_in": "r²SCAN", "starting_structure": "a calculated one from the Materials Project"}, "values": {"lines_allowed_by_symmetry": 0, "strongest_line_cm-1": null, "strongest_line_percent_of_area": null, "strongest_line_efficiency_1e-9_per_cm_per_sr": 0, "total_efficiency_1e-9_per_cm_per_sr": 0, "lines": [], "optical_modes_by_where_symmetry_allows_them": {"infrared": "2T1u", "neither Raman nor infrared": "T2u"}}, "ground_state": {"method": "r²SCAN", "program": "dft", "energy_above_hull_meV_per_atom": 31, "magnetic_order": "antiferromagnetic"}, "notes_on_the_results": {"notes": ["There is no first-order Raman line. Weaker scattering by pairs of phonons isn't calculated.", "A separate calculation of its harmonic spectrum, by frozen waves, found no imaginary mode at its own wavevectors.", "The remaining notes are on the crystal's structure and ground state.", "Another structure of this formula, one from the Materials Project in space group I4/mmm, lies 16 meV per atom below the crystal.", "In its magnetic order, a distortion strains the crystal by up to 0.6%, which is averaged out in the structure that is given."]}, "run_times": {"this_property": ["r²SCAN finite-difference Γ-point phonons with their ground state (8 atoms, 810 k-points, spin-polarised): 5.2 min on 16 vCPUs (AMD EPYC)."]}}